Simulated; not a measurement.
{"formula": "Ba2SrMoO6", "space_group": "P2_1/c", "property": "band gap", "method": {"name": "HSE06, without phonons or spin–orbit coupling, but for the values that name the coupling", "program": "dft", "known_error": "In our tests on 25 oxides of early transition metals to which it gave 2 to 4 eV, HSE06 missed the measured gap, mostly an edge of absorption, by 0.4 eV on average, and was usually too wide."}, "notes": ["Coordinates of k are in the reciprocal axes of the conventional cell."], "values": {"band_gap_eV": 3.61, "gap_type": "indirect", "valence_top_at": "zone-boundary point k = (0.5, 0, 0)", "conduction_bottom_at": "Γ", "least_direct_gap_eV": 3.69, "least_direct_gap_at": "Γ", "band_gap_with_spin_orbit_eV": 3.61}, "structure": {"cell": {"a": 6.102, "b": 6.048, "c": 10.448, "beta": 125.04}, "sites": [["Ba", "4e", 0.2572, 0.0186, 0.7512], ["Sr", "2a", 0, 0, 0], ["Mo", "2d", 0.5, 0, 0.5], ["O", "4e", 0.2116, 0.0118, 0.2812], ["O", "4e", 0.298, 0.7023, 0.0367], ["O", "4e", 0.343, 0.2446, 0.5393]], "relaxed_in": "r²SCAN", "starting_structure": "a calculated one from the Alexandria database"}, "ground_state": {"method": "r²SCAN", "program": "dft", "energy_above_hull_meV_per_atom": 0, "band_gap_eV": 2.64, "magnetic_order": "none"}, "notes_on_the_results": {"notes": ["Spin–orbit coupling doesn't change the gap in r²SCAN on this structure, and so is taken not to change HSE06's."]}, "run_times": {"this_property": ["HSE06 single point with band energies (20 atoms, 32 k-points, bands at 3 k-points): 30 s on 16 vCPUs (AMD EPYC).", "r²SCAN+SOC single point with band energies (20 atoms, 36 k-points, with a search for the band edges over many further k-points): 18 s on 16 vCPUs (AMD EPYC).", "Together these used 13 vCPU-minutes.", "Of these, the runs added for a study of the band edges with spin–orbit coupling (methods run: r²SCAN+SOC) used 4.8 vCPU-minutes.", "A calculation may also rest on runs that weren't added for it."]}}